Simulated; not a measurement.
{"series": "Guests put into the same voids of amorphous W₂N, in which only the guest changes", "guest": "Be", "host": "amorphous W₂N", "what": "One extra Be atom, put in turn into each cell's roomiest void and the roomiest that lies 4.5 Å or more from that, and the lowest way that was found out of the place in which it comes to rest. That can be the site of a host atom, which it has pushed away. These are single hops, often uphill or with neighbours moving too, and not a path across the film.", "method": "Plane-wave PAW DFT in our DFT code, in neutral cells at the host's own lattice, with a Gaussian smearing of 0.1 eV and no vibrational terms. r²SCAN relaxed the atoms to about 0.025 eV/Å, and ran climbing-image elastic bands to 0.06, at the one k-point (¼, ¼, ¼) and without the program's default test that a top has only one unstable direction. Its energies are single points with a search for lower electronic states, on a shifted 2×2×2 mesh, with a smooth cutoff centred on 510 eV, and are extrapolated to no smearing. PBEsol and RPBE have the same structures, scaled to the host's volume in that functional, with no relaxation or search of their own, so a very low barrier can come out negative. They start from r²SCAN's state, or for a foreign guest from V to Ni afresh, with a moment on it.", "search": "The learned potential PET-MAD-S 1.6 let the guest fall, up to six times, to any lower state that it found within 2 Å or behind a barrier under 0.3 eV. It then pulled it in up to 16 directions until it rested in a well 2 Å or more away, and relaxed up to six of those paths. r²SCAN ran up to four of the lowest. From r²SCAN's start, another learned potential then made bands to up to 32 points around the guest, and r²SCAN ran up to three of the lowest. Where r²SCAN met a lower start, both searches proposed again from there, for up to six rounds in all. r²SCAN's lowest band from the last start that moves the guest 1.8 Å or more is given, with any that ends in a well preferred.", "definitions": "The solution energy is the cell's with the guest, less the host's and that of an atom of the guest's element. Where the host relaxed to a lower state once the guest was taken out, that state is the reference (host_settled_by_eV). The barrier is the path's top over its start, and the top over the element is the sum of those two. Any settling of the glass along the path counts in its top and end. An element's reference is its crystal, relaxed in each functional: hexagonal close-packed Be. A rate is (kT/h) exp(−barrier/kT), with that prefactor assumed, for a guest that is already at the start. It ignores the hop back, and so is no rate of diffusion. Neighbours lie within 0.45 Å of the sum of the two covalent radii. Charges and volumes are Bader's, and are null where the program warned of unstable basins at or beside the guest, and for Be, whose charges proved erratic. Moments are Hirshfeld's, and in a host that is otherwise no magnet a small one on the cell alone may be an artefact. atoms_near lists those within 3.6 Å of the guest, by their x, y and z from it in Å. band is at the one k-point, and gives each image's distance of the guest from its start in Å, and its energy in eV. Of the other bands, an unfinished one was usually stopped as too high, so its top is no saddle, and one to no well ends under 0.05 eV below its top. band's_warnings are the program's own codes. estimated_change_at_a_relaxed_volume_eV comes from the pressures and the bulk modulus, and isn't included in any value.", "lab_check": "This missed its check. It rests on three loose measurements of Cu's activation energy, with a mark of 25% on average. The last probably includes the energy of solution, and our mean top over the element is 58% under it. We found no value that we could use for amorphous Ta–N, Ta–Si–N, Ti–Si–N, W–N or a carbide. In 32 scored cases in metallic glasses the same barrier was on average 53% off, and too low in all. So these single hops' barriers and rates shouldn't be taken for those of long-range diffusion. No solution energy was checked.", "known_errors": "Sites differ, so in nitrides and carbides a case's mean solution energy has a standard error of about 0.24 eV (34% of its typical size), and its mean barrier one of 0.23 eV (18%). In other hosts those are 0.16 eV (26%) and 0.18 eV (16%). A missed path leaves a barrier too high, and a missed site leaves a solution energy too high and usually its barrier too low. A settling of the glass that no run exposed counts as binding, and leaves a solution energy too low. The later rounds of the search lowered the first round's top by over 0.1 eV in 161 of 791 voids. In 5% of hops the motion across the top is chiefly the host's, so the barrier of the guest's own step may differ. In 15 cases, a search twice as hard from another seed moved 90 solution energies by a mean of 0.24 eV (31% of their mean size): 22 down and 14 up by over 0.1 eV, and at worst by 2.0. It moved 88 barriers by a mean of 0.29 eV (22% of their mean size): 22 down and 24 up by over 0.1 eV, and at worst by 2.5. It moved those 15 cases' mean barriers by a mean of 0.16 eV (12% of their mean size). Going from the one k-point to the mesh moved 1309 barriers of voids and vacancies by a mean of 0.05 eV (5% of their mean size), and a 3×3×3 mesh then moved 16 voids' barriers by a mean of 0.02 eV (1% of their mean size). VASP's r²SCAN, on the same structures, differed from 23 barriers by a mean of 0.005 eV (0.5% of their mean size). The test of a top's order left 13 voids' barriers unchanged, 12 of them in metallic glasses. Three more, in trial cells of nitrides, gave no comparison, as the repeat found a lower start. No larger cell was tried.", "the_host": {"cells": "3 periodic cells with no surface, chosen from four or five for a low energy and no strong Bragg peak, though so small a cell can be partly ordered or demixed. Learned potentials quenched them from the melt (PET-MAD-S 1.6 at about 300 K/ps), with springs to keep hot anions from pairing. The learned PET-MAD-S 1.6 annealed each briefly and kept whichever of 520 or more local disturbances, swaps of unlike atoms among them, lowered it, and r²SCAN relaxed it to about zero stress. Such a glass can still settle further, and a deposited film can be more porous, less pure or crystalline.", "atoms_in_a_cell": {"N": 36, "W": 72}, "in_r²SCAN_without_spin": {"density_g_cm3": 16.05, "one_cell's_rough_bulk_modulus_GPa": 280, "states_at_the_Fermi_level_per_eV_and_atom": 0.44, "mean_Bader_charges_e": {"N": -1.51, "W": 0.76}}}, "over_the_voids": {"solution_energy_eV": {"count": 6, "mean": {"r²SCAN": -0.42, "PBEsol": -0.57, "RPBE": -0.3}, "r²SCAN's_range": [-0.81, 0.23], "r²SCAN's_standard_error": 0.16, "methods'_agreement_beyond_0.05_eV": {"on_each_member's_sign": {"agree": 5, "disagree": 1}, "on_each_pair's_order": {"agree": 11, "disagree": 3, "too_close_to_tell": 1}}}, "barrier_eV": {"count": 6, "mean": {"r²SCAN": 0.91, "PBEsol": 0.92, "RPBE": 0.78}, "r²SCAN's_range": [0.5, 1.28], "r²SCAN's_standard_error": 0.12, "methods'_agreement_beyond_0.05_eV": {"on_each_member's_sign": {"agree": 6, "disagree": 0}, "on_each_pair's_order": {"agree": 11, "disagree": 2, "too_close_to_tell": 2}}}, "top_over_the_element_eV": {"count": 6, "mean": {"r²SCAN": 0.49, "PBEsol": 0.35, "RPBE": 0.48}, "r²SCAN's_range": [-0.31, 0.93], "r²SCAN's_standard_error": 0.18, "methods'_agreement_beyond_0.05_eV": {"on_each_member's_sign": {"agree": 6, "disagree": 0}, "on_each_pair's_order": {"agree": 13, "disagree": 0, "too_close_to_tell": 2}}}}, "voids": [{"cell": 1, "solution_energy_eV": {"r²SCAN": -0.67, "PBEsol": -0.92, "RPBE": -0.44}, "barrier_eV": {"r²SCAN": 1.04, "PBEsol": 1.1, "RPBE": 0.67}, "top_over_the_element_eV": {"r²SCAN": 0.37, "PBEsol": 0.18, "RPBE": 0.23}, "end_over_start_eV": {"r²SCAN": 0.22, "PBEsol": 0.35, "RPBE": 0.07}, "log10_of_the_hop's_rate_per_s": {"100 °C": {"r²SCAN": -1.2, "PBEsol": -2.0, "RPBE": 3.9, "spread": 5.9}, "400 °C": {"r²SCAN": 5.3, "PBEsol": 4.9, "RPBE": 8.1, "spread": 3.2}}, "in_r²SCAN": {"start's_distance_from_the_void_Å": 0.8, "at_the_start": {"neighbours": {"N": {"count": 3, "shortest_Å": 1.66, "mean_Å": 1.72}, "W": {"count": 4, "shortest_Å": 2.54, "mean_Å": 2.75}}, "charge_e": null, "moment_μB": 0.0, "atoms_near": "N 0.19 1.63 0.26; N 0.82 -1.40 0.62; N 0.34 -0.36 -1.70; W 2.06 -1.11 -0.99; W 1.35 1.69 -1.63; W -0.57 -2.05 1.90; W -1.12 0.55 -2.61; W -1.22 2.58 1.31; N -2.37 1.51 -1.43; N -1.41 -2.66 -0.95; N -0.93 -0.34 3.10; W -2.99 -1.63 -0.44; W 0.54 -3.38 -0.26; W 1.68 2.69 1.37; W -3.23 1.24 0.36; W -2.75 -0.54 2.13; N 1.44 1.40 2.90; W -0.20 -2.43 -2.63"}, "host_atoms_displaced_over_1_Å_at_the_start": {}, "rise_in_the_cell's_pressure_on_insertion_GPa": -0.42, "estimated_change_at_a_relaxed_volume_eV": {"solution_energy": 0.0, "barrier": -0.03}, "at_the_top": {"neighbours": {"N": {"count": 1, "shortest_Å": 1.57, "mean_Å": 1.57}, "W": {"count": 4, "shortest_Å": 2.31, "mean_Å": 2.46}}, "charge_e": null, "moment_μB": 0.0, "atoms_near": "N 0.20 -0.88 -1.29; W 1.28 -0.18 1.92; W -2.15 0.65 -0.78; N 0.68 -1.96 1.28; N 2.43 0.35 0.42; W -1.10 1.38 1.80; N -2.29 -0.18 1.07; W 2.08 -1.55 -0.47; N -1.35 1.09 -2.60; N 1.89 1.53 -2.06; W 1.32 -0.57 -2.94; N 0.69 1.54 2.84; N -1.29 -3.17 -0.37; W 0.08 -2.82 -2.02; W -2.84 -2.14 0.32"}, "moving_most_across_the_top": "the guest", "at_the_end": {"neighbours": {"N": {"count": 4, "shortest_Å": 1.64, "mean_Å": 1.71}, "W": {"count": 6, "shortest_Å": 2.57, "mean_Å": 2.66}}, "charge_e": null, "moment_μB": 0.0}, "jump_Å": 4.07, "neighbours_left_behind": 6, "other_atoms_that_moved_over_1_Å": [], "band": [[0.0, 0.0], [0.5, 0.54], [1.1, 0.59], [1.4, 0.46], [1.9, 0.71], [2.5], [3.1, 0.45], [3.5, 0.13], [4.1, 0.05]], "other_bands'_tops_eV": ["0.85", "0.85", "0.97", "1.57 (unfinished)"], "moved_with_spin": false, "rise_in_the_cell's_pressure_from_start_to_top_GPa": 1.88}}, {"cell": 1, "solution_energy_eV": {"r²SCAN": -0.57, "PBEsol": -0.69, "RPBE": -0.36}, "barrier_eV": {"r²SCAN": 1.28, "PBEsol": 1.22, "RPBE": 1.11}, "top_over_the_element_eV": {"r²SCAN": 0.7, "PBEsol": 0.53, "RPBE": 0.76}, "end_over_start_eV": {"r²SCAN": 1.05, "PBEsol": 1.09, "RPBE": 0.91}, "log10_of_the_hop's_rate_per_s": {"100 °C": {"r²SCAN": -4.4, "PBEsol": -3.6, "RPBE": -2.1, "spread": 2.3}, "400 °C": {"r²SCAN": 3.6, "PBEsol": 4.0, "RPBE": 4.8, "spread": 1.2}}, "in_r²SCAN": {"start's_distance_from_the_void_Å": 1.3, "at_the_start": {"neighbours": {"N": {"count": 3, "shortest_Å": 1.67, "mean_Å": 1.69}, "W": {"count": 5, "shortest_Å": 2.5, "mean_Å": 2.69}}, "charge_e": null, "moment_μB": 0.0, "atoms_near": "N -1.03 -0.62 -1.16; N -0.25 1.65 0.30; N -0.73 -0.71 1.39; W -1.76 1.40 -1.09; W 1.59 1.84 0.99; W -1.21 -2.34 0.10; W -1.23 1.14 2.25; W 2.82 -0.52 -0.29; N 2.52 0.09 1.59; N 1.82 -1.88 -1.59; W 0.51 -1.65 2.63; W -0.86 -0.66 -3.17; W -3.21 -0.80 -1.36"}, "host_atoms_displaced_over_1_Å_at_the_start": {}, "rise_in_the_cell's_pressure_on_insertion_GPa": 0.38, "estimated_change_at_a_relaxed_volume_eV": {"solution_energy": 0.0, "barrier": 0.0}, "at_the_top": {"neighbours": {"N": {"count": 2, "shortest_Å": 1.62, "mean_Å": 1.64}, "W": {"count": 5, "shortest_Å": 2.44, "mean_Å": 2.57}}, "charge_e": null, "moment_μB": 0.0, "atoms_near": "N 1.46 -0.64 -0.25; N -1.58 0.50 0.06; N -0.86 -1.99 -0.54; W -1.66 -1.20 1.32; W -1.37 0.40 -1.99; W 1.58 0.69 -1.85; W 0.82 -2.41 0.56; W 2.56 0.68 0.91; N -1.36 0.39 2.65; N -0.62 2.73 1.51; N 0.10 -0.12 -3.17; N 0.42 2.35 -2.20; N 1.19 -1.70 2.50; W -2.13 2.48 0.18"}, "moving_most_across_the_top": "the guest", "at_the_end": {"neighbours": {"N": {"count": 3, "shortest_Å": 1.61, "mean_Å": 1.67}, "W": {"count": 4, "shortest_Å": 2.32, "mean_Å": 2.42}}, "charge_e": null, "moment_μB": 0.0}, "jump_Å": 2.18, "neighbours_left_behind": 6, "other_atoms_that_moved_over_1_Å": [], "band": [[0.0, 0.0], [0.5, 0.24], [0.9, 0.46], [1.4, 0.42], [1.5, 0.66], [1.7, 1.2], [2.2, 0.99]], "other_bands'_tops_eV": ["1.58", "1.46 (unfinished)", "1.80 (unfinished)", "1.95 (unfinished)", "2.21 (unfinished)"], "moved_with_spin": false, "rise_in_the_cell's_pressure_from_start_to_top_GPa": 0.06}}, {"cell": 2, "doubts": ["Some of these results are doubtful; see the notes after them."], "solution_energy_eV": {"r²SCAN": -0.81, "PBEsol": -0.78, "RPBE": -0.55}, "barrier_eV": {"r²SCAN": 0.5, "PBEsol": 0.31, "RPBE": 0.34}, "top_over_the_element_eV": {"r²SCAN": -0.31, "PBEsol": -0.46, "RPBE": -0.22}, "end_over_start_eV": {"r²SCAN": 0.01, "PBEsol": -0.16, "RPBE": -0.11}, "log10_of_the_hop's_rate_per_s": {"100 °C": {"r²SCAN": 6.2, "PBEsol": 8.6, "RPBE": 8.4, "spread": 2.4}, "400 °C": {"r²SCAN": 9.4, "PBEsol": 10.8, "RPBE": 10.6, "spread": 1.4}}, "host_settled_by_eV": {"r²SCAN": 0.32}, "in_r²SCAN": {"start's_distance_from_the_void_Å": 1.6, "at_the_start": {"neighbours": {"N": {"count": 4, "shortest_Å": 1.66, "mean_Å": 1.71}, "W": {"count": 6, "shortest_Å": 2.5, "mean_Å": 2.72}}, "charge_e": null, "moment_μB": 0.0, "atoms_near": "N 0.11 1.52 0.64; N -1.31 -0.87 -0.59; N 1.03 -0.04 -1.40; N 0.96 -0.92 1.16; W 1.34 1.91 -0.89; W -0.48 -2.49 0.78; W 1.74 0.96 1.79; W 2.56 -0.92 -0.27; W -0.17 -1.62 -2.23; N -0.70 1.91 -2.02; N -1.77 -1.26 1.97; W -2.26 0.61 -1.87; W 0.00 -0.83 3.03; W -3.07 -0.47 0.59; N -2.75 1.55 1.51; W 0.44 0.88 -3.39; N 0.19 1.57 3.23"}, "host_atoms_displaced_over_1_Å_at_the_start": {}, "rise_in_the_cell's_pressure_on_insertion_GPa": 0.73, "estimated_change_at_a_relaxed_volume_eV": {"solution_energy": 0.0, "barrier": 0.0}, "at_the_top": {"neighbours": {"N": {"count": 4, "shortest_Å": 1.58, "mean_Å": 1.84}, "W": {"count": 3, "shortest_Å": 2.39, "mean_Å": 2.55}}, "charge_e": null, "moment_μB": 0.0, "atoms_near": "N 1.28 0.49 0.80; N 0.44 0.83 -1.52; N -0.23 -1.78 -0.62; N -1.53 0.52 1.36; W -1.22 -0.36 -2.02; W -2.02 -1.51 0.54; W 2.46 0.70 -0.79; N 2.17 -1.09 -1.53; N -0.70 -2.26 1.92; W -2.89 0.96 -0.23; W -0.31 2.71 -1.57; N 2.16 -2.01 1.20; W 1.45 2.18 1.89; N 0.19 3.25 0.39; W -1.46 2.70 1.48; W 2.85 -0.14 1.88; W -0.74 0.81 3.29; W 0.58 -3.38 0.66; W 0.87 -2.55 -2.23; W 1.39 -0.03 -3.30"}, "moving_most_across_the_top": "the guest", "at_the_end": {"neighbours": {"N": {"count": 2, "shortest_Å": 1.59, "mean_Å": 1.62}, "W": {"count": 6, "shortest_Å": 2.52, "mean_Å": 2.66}}, "charge_e": null, "moment_μB": 0.0}, "jump_Å": 2.24, "neighbours_left_behind": 8, "other_atoms_that_moved_over_1_Å": [], "band": [[0.0, 0.0], [0.4, 0.31], [0.9, 0.35], [1.5, 0.46], [2.0, 0.27], [2.2, 0.11], [2.2, 0.04]], "other_bands'_tops_eV": ["0.46", "2.31 (unfinished)", "2.74 (unfinished)"], "moved_with_spin": false, "rise_in_the_cell's_pressure_from_start_to_top_GPa": -0.01}, "notes_on_the_results": {"doubts": ["The host settled by 0.3 eV around this guest, so its cell is no longer quite the one that other guests met."]}}, {"cell": 2, "doubts": ["Some of these results are doubtful; see the notes after them."], "solution_energy_eV": {"r²SCAN": 0.23, "PBEsol": -0.07, "RPBE": 0.21}, "barrier_eV": {"r²SCAN": 0.7, "PBEsol": 0.98, "RPBE": 0.69}, "top_over_the_element_eV": {"r²SCAN": 0.93, "PBEsol": 0.92, "RPBE": 0.9}, "end_over_start_eV": {"r²SCAN": 0.59, "PBEsol": 1.0, "RPBE": 0.52}, "log10_of_the_hop's_rate_per_s": {"100 °C": {"r²SCAN": 3.4, "PBEsol": -0.4, "RPBE": 3.6, "spread": 4.0}, "400 °C": {"r²SCAN": 7.9, "PBEsol": 5.8, "RPBE": 8.0, "spread": 2.2}}, "host_settled_by_eV": {"r²SCAN": 0.68}, "in_r²SCAN": {"start's_distance_from_the_void_Å": 0.7, "at_the_start": {"neighbours": {"N": {"count": 2, "shortest_Å": 1.65, "mean_Å": 1.68}, "W": {"count": 7, "shortest_Å": 2.35, "mean_Å": 2.64}}, "charge_e": null, "moment_μB": 0.0, "atoms_near": "N 0.20 -0.67 -1.49; N -0.47 -1.15 1.16; W 0.69 -2.25 -0.08; N -1.93 0.89 1.28; W 1.69 1.52 1.08; W -1.02 2.30 0.09; W 2.26 -0.13 -1.28; W -0.46 0.30 2.59; N -1.54 1.44 -1.68; N 1.52 -0.23 2.26; W -2.55 -1.03 0.95; W -2.05 -0.74 -1.93; N 0.88 2.86 -0.33; W -0.01 0.62 -3.15; N -3.46 -0.12 -0.60; W 0.67 -2.12 2.77"}, "host_atoms_displaced_over_1_Å_at_the_start": {}, "rise_in_the_cell's_pressure_on_insertion_GPa": 0.61, "estimated_change_at_a_relaxed_volume_eV": {"solution_energy": 0.0, "barrier": -0.02}, "at_the_top": {"neighbours": {"N": {"count": 2, "shortest_Å": 1.61, "mean_Å": 1.66}, "W": {"count": 6, "shortest_Å": 2.34, "mean_Å": 2.62}}, "charge_e": null, "moment_μB": 0.0, "atoms_near": "N 0.38 -1.25 -0.94; N -1.27 0.98 -0.56; W -0.59 1.84 1.32; W 0.22 0.02 -2.58; W 2.41 -0.72 -0.69; N 1.07 2.38 0.27; W 1.90 0.84 1.65; N -0.38 -1.84 1.94; N -1.77 0.25 2.03; W -1.85 -1.49 -1.32; W 0.70 -2.64 0.54; W -2.41 -1.62 1.57; W -0.27 -0.34 3.27; N -3.28 -0.75 -0.03; W -1.29 2.31 -2.11; N 1.71 -0.85 2.86"}, "moving_most_across_the_top": "N, 4.8 Å from the guest", "at_the_end": {"neighbours": {"N": {"count": 2, "shortest_Å": 1.66, "mean_Å": 1.68}, "W": {"count": 7, "shortest_Å": 2.39, "mean_Å": 2.63}}, "charge_e": null, "moment_μB": 0.0}, "jump_Å": 2.23, "neighbours_left_behind": 6, "other_atoms_that_moved_over_1_Å": [], "band": [[0.0, 0.0], [0.2, 0.29], [0.8, 0.56], [0.9, 0.61], [1.2, 0.57], [1.7, 0.53], [2.2, 0.36]], "other_bands'_tops_eV": ["0.61", "0.92", "0.92 (unfinished)", "1.13 (unfinished)", "1.15 (unfinished)"], "moved_with_spin": false, "rise_in_the_cell's_pressure_from_start_to_top_GPa": 0.91}, "notes_on_the_results": {"doubts": ["The host settled by 0.7 eV around this guest, so its cell is no longer quite the one that other guests met."]}}, {"cell": 3, "solution_energy_eV": {"r²SCAN": -0.2, "PBEsol": -0.39, "RPBE": -0.14}, "barrier_eV": {"r²SCAN": 0.8, "PBEsol": 0.75, "RPBE": 0.73}, "top_over_the_element_eV": {"r²SCAN": 0.6, "PBEsol": 0.37, "RPBE": 0.59}, "end_over_start_eV": {"r²SCAN": 0.35, "PBEsol": 0.4, "RPBE": 0.37}, "log10_of_the_hop's_rate_per_s": {"100 °C": {"r²SCAN": 2.1, "PBEsol": 2.7, "RPBE": 3.0, "spread": 0.9}, "400 °C": {"r²SCAN": 7.2, "PBEsol": 7.5, "RPBE": 7.6, "spread": 0.4}}, "in_r²SCAN": {"start's_distance_from_the_void_Å": 2.3, "at_the_start": {"neighbours": {"N": {"count": 3, "shortest_Å": 1.64, "mean_Å": 1.68}, "W": {"count": 6, "shortest_Å": 2.4, "mean_Å": 2.53}}, "charge_e": null, "moment_μB": 0.0, "atoms_near": "N 0.28 0.37 1.58; N -0.46 0.58 -1.50; N -0.72 -1.55 -0.06; W 1.44 -1.84 -0.53; W -2.16 -0.41 -1.01; W 2.24 0.21 1.04; W 1.37 1.32 -1.68; W 0.27 2.35 1.14; W 0.23 -1.64 2.12; N -1.15 2.85 0.02; W 0.17 -0.88 -2.96; N 0.79 -3.20 0.91; W -2.40 -2.35 0.86; N 3.29 -0.88 -0.68; N -3.26 1.16 -0.29; W -0.98 -2.87 -1.73"}, "host_atoms_displaced_over_1_Å_at_the_start": {}, "rise_in_the_cell's_pressure_on_insertion_GPa": 0.81, "estimated_change_at_a_relaxed_volume_eV": {"solution_energy": -0.01, "barrier": 0.0}, "at_the_top": {"neighbours": {"N": {"count": 3, "shortest_Å": 1.61, "mean_Å": 1.77}, "W": {"count": 4, "shortest_Å": 2.32, "mean_Å": 2.49}}, "charge_e": null, "moment_μB": 0.0, "atoms_near": "N 0.47 -0.33 1.51; N -0.13 -0.19 -1.62; N -0.63 1.96 0.07; W 1.00 1.73 1.18; N -0.44 -2.32 -0.11; W -1.82 -1.18 -1.09; W 1.71 0.56 -1.75; W 2.48 -0.46 0.97; N -2.92 0.40 -0.31; W 1.69 -2.48 -0.59; W 0.52 -2.30 2.02; W -2.24 2.41 -0.82; W -0.82 0.85 -3.19; W 0.55 3.14 -1.33; W 0.49 -1.62 -3.04; W 0.86 0.17 3.46"}, "moving_most_across_the_top": "the guest", "at_the_end": {"neighbours": {"N": {"count": 3, "shortest_Å": 1.61, "mean_Å": 1.64}, "W": {"count": 6, "shortest_Å": 2.33, "mean_Å": 2.65}}, "charge_e": null, "moment_μB": 0.0}, "jump_Å": 2.12, "neighbours_left_behind": 5, "other_atoms_that_moved_over_1_Å": [], "band": [[0.0, 0.0], [0.2, 0.21], [0.8, 0.73], [1.3, 0.66], [1.6, 0.68], [1.8, 0.68], [2.1, 0.53]], "other_bands'_tops_eV": ["0.73", "0.76", "0.80", "1.15", "1.15 (unfinished)"], "moved_with_spin": false, "rise_in_the_cell's_pressure_from_start_to_top_GPa": 0.1}}, {"cell": 3, "solution_energy_eV": {"r²SCAN": -0.5, "PBEsol": -0.6, "RPBE": -0.52}, "barrier_eV": {"r²SCAN": 1.13, "PBEsol": 1.17, "RPBE": 1.13}, "top_over_the_element_eV": {"r²SCAN": 0.63, "PBEsol": 0.58, "RPBE": 0.6}, "end_over_start_eV": {"r²SCAN": 0.29, "PBEsol": 0.4, "RPBE": 0.43}, "log10_of_the_hop's_rate_per_s": {"100 °C": {"r²SCAN": -2.4, "PBEsol": -3.0, "RPBE": -2.3, "spread": 0.7}, "400 °C": {"r²SCAN": 4.7, "PBEsol": 4.4, "RPBE": 4.7, "spread": 0.3}}, "in_r²SCAN": {"start's_distance_from_the_void_Å": 1.4, "at_the_start": {"neighbours": {"N": {"count": 1, "shortest_Å": 1.72, "mean_Å": 1.72}, "W": {"count": 7, "shortest_Å": 2.39, "mean_Å": 2.58}}, "charge_e": null, "moment_μB": 0.0, "atoms_near": "N -0.04 1.70 0.27; W -1.94 1.24 -0.62; W 1.11 -1.87 1.01; W 1.03 1.81 -1.48; W 1.83 -0.87 -1.55; W -1.75 -1.58 0.99; W 2.14 0.95 1.10; N -0.27 -1.53 2.46; N 0.99 -2.68 -0.78; W -1.76 -1.51 -1.93; N -3.01 -0.37 -0.11; W -1.12 1.87 2.12; N 0.93 0.39 -3.19; N 1.07 1.71 2.68; W -1.13 0.76 -3.15; W 0.55 -0.03 3.48"}, "host_atoms_displaced_over_1_Å_at_the_start": {"N": 1}, "rise_in_the_cell's_pressure_on_insertion_GPa": 1.67, "estimated_change_at_a_relaxed_volume_eV": {"solution_energy": -0.05, "barrier": -0.05}, "at_the_top": {"neighbours": {"N": {"count": 1, "shortest_Å": 1.63, "mean_Å": 1.63}, "W": {"count": 5, "shortest_Å": 2.26, "mean_Å": 2.57}}, "charge_e": null, "moment_μB": 0.0, "atoms_near": "N 1.10 -1.16 0.27; N -0.51 -0.90 -1.87; W -2.15 0.11 -0.69; W 2.23 0.57 -0.45; W 1.28 -0.50 2.17; N -2.04 -1.63 0.56; W -1.66 -0.29 2.09; N 1.15 1.78 -2.08; W -0.42 -2.74 1.12; W -0.92 2.02 -2.08; N -2.81 1.07 0.94; W 1.12 3.10 -0.31; W 0.76 -0.02 -3.22; W -1.77 2.81 0.42; N 0.05 3.17 1.38; N -0.17 -0.11 3.50; W 2.79 -2.12 -0.05; W 0.44 -2.68 -2.35"}, "moving_most_across_the_top": "the guest", "at_the_end": {"neighbours": {"N": {"count": 4, "shortest_Å": 1.58, "mean_Å": 1.74}, "W": {"count": 3, "shortest_Å": 2.3, "mean_Å": 2.41}}, "charge_e": null, "moment_μB": 0.0}, "jump_Å": 3.55, "neighbours_left_behind": 7, "other_atoms_that_moved_over_1_Å": [], "band": [[0.0, 0.0], [0.1, 0.14], [1.0, 0.78], [1.8, 1.13], [2.5, 0.83], [2.9, 0.73], [3.5, 0.37], [3.5, 0.34]], "other_bands'_tops_eV": ["1.13", "1.13", "1.13", "1.60 (unfinished)", "1.72 (unfinished)", "1.85 (unfinished)"], "moved_with_spin": false, "rise_in_the_cell's_pressure_from_start_to_top_GPa": 0.71}}], "run_times": ["a search for paths on the learned potential PET-MAD-S 1.6 (109 atoms): 2,347 s on 16 vCPUs (Intel Xeon).", "r²SCAN relaxations and elastic bands in our DFT code, for a guest in a void, 14 runs (109 atoms): 44 to 244 s each on one H100.", "searches for saddles and their ends with a learned potential, and not DFT, 7 runs (109 atoms): 49 to 127 s each on one shared H100.", "searches for lower electronic states, and single points in r²SCAN, PBEsol and RPBE, in our DFT code, 8 runs (108 to 109 atoms): 36 to 131 s each on one H100.", "a search for paths on the learned potential PET-MAD-S 1.6 (109 atoms): 1,484 s on 4 vCPUs (Intel Xeon).", "r²SCAN relaxation of an element's crystal in our DFT code (2 atoms): 7 s on 8 vCPUs (AMD EPYC).", "PBEsol relaxation of an element's crystal in our DFT code (2 atoms): 6 s on 8 vCPUs (AMD EPYC).", "RPBE relaxation of an element's crystal in our DFT code (2 atoms): 6 s on 8 vCPUs (AMD EPYC).", "searches for lower electronic states, and single points in r²SCAN, PBEsol and RPBE, in our DFT code, 3 runs (108 atoms): 32 to 42 s each on one H200."]}